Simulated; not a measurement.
{"molecule": "chd", "what": "How 1,3-cyclohexadiene ionises, takes up an electron and breaks into ions, in the gas", "formula": "C6H8", "smiles": "C1=CCCC=C1", "about": "Each species is calculated as one molecule in vacuum, in its lowest form found. Molecules are chosen to fill series, and some have never been made.", "series": ["The ions of unsaturated hydrocarbons, in the gas", "Ions by the loss of H from unsaturated hydrocarbons, in the gas"], "method": {"program": "PySCF 2.15.1, with density fitting. Our own code converges most of its orbitals, by direct minimisation, moves the atoms, and does some of its sums in a faster order.", "structures": "Relaxed in ωB97X-D3(BJ) and def2-TZVP (def2-SVP on C and H past 12 atoms), with core potentials beyond Kr, and with diffuse s and p functions for an anion. Differences of its forces gave the harmonic vibrations. Hirshfeld's charges and spins rest on spherical, spin-restricted Hartree–Fock atoms in their ground configurations, with fractional fillings.", "search": "A neutral's shapes, conformers and spins were searched with the learned potential OrbMol-v2, and then with DFT. Each ion was relaxed in its likely spins, first in def2-SVP, from the neutral's structure, from forms that the potential proposed and, with up to 8 atoms, from stretched and bent ones. It's the lowest form that any start reached, even if its bonds changed. Other isomers weren't searched for, and may lie lower.", "energies": "Differences of single points on those structures, with all electrons and scalar relativity (X2C), in x2c-TZVPPall with diffuse s, p and d functions (on H, x2c-TZVPall with a diffuse s). Each electronic state is the lowest found in ωB97X-D3(BJ), and the other methods start from it. Open shells are unrestricted, and so is a singlet where that was found to lower it. The main method is ωB97M-V, whose VV10 term is added after convergence, and B2GP-PLYP is a double hybrid. Each species has the spin that is lowest in ωB97M-V, unless all three other functionals put another lower. PBE0, and r²SCAN more so, tend to spread a hole or an extra electron too widely, which makes such ions too stable. An anion counts only if it holds its electron, in ωB97M-V and at its own structure, since the energy of one that doesn't depends on the basis.", "CCSD(T)": "On BHandHLYP's determinant of the same state, in x2c-QZVPPall with diffuse s to f functions (on H, x2c-TZVPPall with diffuse s and p). The empty orbitals are cut to the natural ones with fillings over about 10⁻⁴, and MP2 adds the rest. The valence is correlated, with the outer core of groups 1 to 12 and the filled d shell of groups 13 and 14. It isn't extrapolated to a complete basis.", "shared_terms": "Every method's value includes the same spin–orbit shift, from two-component X2C with Boettger's screening, in a split-valence basis, with 30% exact and 70% non-collinear Slater exchange, whose spin part is scaled where a transition metal's spin would otherwise change. In tests that scaling itself lowered a state by up to 0.14 eV (2% of an ionisation energy), and which states had it isn't recorded. The shift can also miss much of a degenerate level's lowering, which matters most in small radicals of heavy metals. Adiabatic values and thresholds are for 0 K, with the same unscaled zero-point energies. Vertical ones have none. An affinity is positive where the anion lies below the neutral.", "neutrals_whose_search_was_refined_in_PBE0-D3(BJ)_in_dft": ["chd"]}, "checks_against_measurements": ["On 58 measured vertical ionisation energies of main-group molecules (all closed-shell, and mostly halides, hydrides and organics), ωB97M-V is off by a mean of 0.14 eV (1.3%), which passes the limit of 3% that was set beforehand, as do its trends. Its mean signed error is -0.7%, and its largest is 0.64 eV. Its differences between related molecules are 8% off, and 123 of the 123 that are clearly not zero have the right sign. The other methods' mean errors are PBE0-D3(BJ) 2.6% on 58, r²SCAN-D4 3.9% on 58, B2GP-PLYP-D3(BJ) 1.5% on 58, CCSD(T) 0.8% on 57.", "On 34 measured adiabatic ionisation energies of main-group molecules (mostly small hydrides, halides and alkyls, and none of Ga, In, Sn or Zn), ωB97M-V is off by a mean of 0.16 eV (1.6%), which passes the limit of 3% that was set beforehand, as do its trends. Its mean signed error is -1.5%, and its largest is 0.49 eV. Its differences between related molecules are 6% off, and 62 of the 63 that are clearly not zero have the right sign. The other methods' mean errors are PBE0-D3(BJ) 2.0% on 52, r²SCAN-D4 2.6% on 52, B2GP-PLYP-D3(BJ) 1.4% on 52, CCSD(T) 0.7% on 52. Cases that ωB97M-V was probably fitted to don't count for it.", "On 16 measured thresholds of dissociative ionisation (of halomethanes, three hydrides and three carbonyls), ωB97M-V is off by a mean of 0.25 eV (2.1%), which passes the limit of 3% that was set beforehand, as do its trends. Its mean signed error is -2.1%, and its largest is 0.86 eV. Its differences between related molecules are 8% off, and 20 of the 21 that are clearly not zero have the right sign. The other methods' mean errors are PBE0-D3(BJ) 0.8% on 16, r²SCAN-D4 2.1% on 16, B2GP-PLYP-D3(BJ) 4.0% on 16, CCSD(T) 1.0% on 14.", "Vertical affinities and the other thresholds have no check of their own."], "check_of_the_search": "120 of these molecules, of up to 25 atoms, were drawn at random and calculated again from other starts, with twice the search. Of 63 main-group ones, 59 kept their ionisation energies and adiabatic affinity within 0.05 eV (about 0.5% of an ionisation energy), and in 1 a value changed by over 0.2 eV or only one search found the ion. Of 57 with a transition metal, 54 kept their ionisation energies and adiabatic affinity within 0.05 eV (about 0.5% of an ionisation energy), and in none a value changed by over 0.2 eV or only one search found the ion.", "check_in_a_second_code": "Psi4 1.11 repeated ωB97M-V's single points for 56 small molecules drawn at random, from its own first guess and with no search for the electronic state. Of 99 adiabatic ionisation energies and affinities, 88 agree within 0.02 eV (about 0.2% of an ionisation energy, or 1% of an affinity), and 9 differ by over 0.1 eV. In 8 of those Psi4's total energies are the higher, as they would be if it stopped in a higher state. The median difference is 0.3 meV. ", "doubts": ["Some of these results are doubtful; see the notes after them."], "ionisation": {"vertical_ionisation_energy": {"eV": {"ωB97M-V": 8.2, "PBE0-D3(BJ)": 8.1, "r²SCAN-D4": 8.02, "B2GP-PLYP-D3(BJ)": 8.27, "CCSD(T)": 8.5}, "agreement": "They agree on its sign, and span 0.48 eV (6% of ωB97M-V's).", "of_which_eV": {"spin–orbit": 0.0}}, "adiabatic_ionisation_energy": {"eV": {"ωB97M-V": 7.93, "PBE0-D3(BJ)": 7.8, "r²SCAN-D4": 7.72, "B2GP-PLYP-D3(BJ)": 8.0, "CCSD(T)": 8.23}, "agreement": "They agree on its sign, and span 0.51 eV (6% of ωB97M-V's).", "of_which_eV": {"zero-point": -0.03, "spin–orbit": 0.0}}, "the_ion's_relaxation_from_the_neutral's_structure_in_ωB97M-V_eV": -0.24, "the_orbital_that_is_emptied_in_ωB97M-V": {"percent_on": {"C 2p": 92, "H 1s": 7}, "rms_radius_Å": 1.8, "without_that_electron_it_is_a": "doublet"}}, "attachment": {"notes": ["At the neutral's structure, chd⁻ isn't bound in these calculations, so no vertical affinity is given.", "No form of chd⁻ was found that holds its electron and lies less than 1 eV above chd, in ωB97X-D3(BJ) and without zero-point energy."]}, "breaking": {"a_threshold_is": "The least energy that an electron has to bring, for two parts at rest in their lowest forms. An ion can appear later than that, since no barrier or rate of breaking is calculated, and attachment happens only at the molecule's resonances, which aren't calculated either. A negative threshold means that the step gives out energy. To break a bond into neutrals or an ion pair, an electron usually has to excite the molecule first, which can take several eV more than the energy given. Only the breaks that are listed were calculated, and another, such as one within a ligand or the loss of H2 or HX, may need less.", "breaks": [{"parts": [{"species": "C6H7 (SMILES [CH]1C=CC=CC1)", "spins": {"C6H7 (SMILES [CH]1C=CC=CC1)": "doublet", "C6H7⁺ (from the SMILES [CH]1C=CC=CC1)": "singlet", "C6H7⁻ (from the SMILES [CH]1C=CC=CC1)": "singlet"}, "in_ωB97M-V_eV": {"adiabatic ionisation energy": 6.68, "adiabatic electron affinity": 0.47}}, {"species": "H", "name": "hydrogen atom", "spins": {"H": "doublet", "H⁺": "singlet", "H⁻": "singlet"}, "in_ωB97M-V_eV": {"adiabatic ionisation energy": 13.45, "adiabatic electron affinity": 0.76}}], "thresholds": [{"bond dissociation energy at 0 K": "chd → C6H7 (SMILES [CH]1C=CC=CC1) + H", "eV": {"ωB97M-V": 3.15, "PBE0-D3(BJ)": 2.96, "r²SCAN-D4": 2.86, "B2GP-PLYP-D3(BJ)": 3.17, "CCSD(T)": 3.23}, "agreement": "They agree on its sign, and span 0.37 eV (12% of ωB97M-V's).", "of_which_eV": {"zero-point": -0.38, "spin–orbit": 0.0}}, {"dissociative ionisation": "e⁻ + chd → C6H7⁺ (from the SMILES [CH]1C=CC=CC1) + H + 2 e⁻", "eV": {"ωB97M-V": 9.83, "PBE0-D3(BJ)": 9.71, "r²SCAN-D4": 9.66, "B2GP-PLYP-D3(BJ)": 9.72, "CCSD(T)": 10.01}, "agreement": "They agree on its sign, and span 0.35 eV (4% of ωB97M-V's).", "of_which_eV": {"zero-point": -0.33, "spin–orbit": 0.0}, "dissociation_energy_of_chd⁺_into_these_in_ωB97M-V_eV": 1.9}, {"dissociative ionisation": "e⁻ + chd → C6H7 (SMILES [CH]1C=CC=CC1) + H⁺ + 2 e⁻", "eV": {"ωB97M-V": 16.61, "PBE0-D3(BJ)": 16.6, "r²SCAN-D4": 16.47, "B2GP-PLYP-D3(BJ)": 16.75, "CCSD(T)": 16.83}, "agreement": "They agree on its sign, and span 0.36 eV (2% of ωB97M-V's).", "of_which_eV": {"zero-point": -0.38, "spin–orbit": 0.0}, "dissociation_energy_of_chd⁺_into_these_in_ωB97M-V_eV": 8.68}, {"dissociative attachment": "e⁻ + chd → C6H7⁻ (from the SMILES [CH]1C=CC=CC1) + H", "eV": {"ωB97M-V": 2.68, "PBE0-D3(BJ)": 2.57, "r²SCAN-D4": 2.52, "B2GP-PLYP-D3(BJ)": 2.6, "CCSD(T)": 2.69}, "agreement": "They agree on its sign, and span 0.17 eV (6% of ωB97M-V's).", "of_which_eV": {"zero-point": -0.44, "spin–orbit": 0.0}}, {"dissociative attachment": "e⁻ + chd → C6H7 (SMILES [CH]1C=CC=CC1) + H⁻", "eV": {"ωB97M-V": 2.39, "PBE0-D3(BJ)": 2.38, "r²SCAN-D4": 2.18, "B2GP-PLYP-D3(BJ)": 2.66, "CCSD(T)": 2.51}, "agreement": "They agree on its sign, and span 0.48 eV (20% of ωB97M-V's).", "of_which_eV": {"zero-point": -0.38, "spin–orbit": 0.0}}, {"ion pair": "e⁻ + chd → C6H7⁺ (from the SMILES [CH]1C=CC=CC1) + H⁻ + e⁻", "eV": {"ωB97M-V": 9.07, "PBE0-D3(BJ)": 9.13, "r²SCAN-D4": 8.98, "B2GP-PLYP-D3(BJ)": 9.21, "CCSD(T)": 9.29}, "agreement": "They agree on its sign, and span 0.31 eV (3% of ωB97M-V's).", "of_which_eV": {"zero-point": -0.33, "spin–orbit": 0.0}}]}], "notes": ["In ωB97M-V the lowest dissociative ionisation here is e⁻ + chd → C6H7⁺ (from the SMILES [CH]1C=CC=CC1) + H + 2 e⁻, at 9.83 eV. It's the lowest in the other methods too.", "In ωB97M-V the lowest dissociative attachment here is e⁻ + chd → C6H7 (SMILES [CH]1C=CC=CC1) + H⁻, at 2.39 eV. Another is lower in B2GP-PLYP-D3(BJ)."]}, "structures": [{"species": "chd", "spin": "singlet", "in_ωB97X-D3(BJ)": {"parts": [{"part": "CH", "count": 1, "distances_Å": {"C–H": 1.094}, "Hirshfeld_charge_e": -0.02}, {"part": "CH", "count": 1, "distances_Å": {"C–C": [1.342, 1.511], "C–H": 1.095}, "Hirshfeld_charge_e": 0.0}, {"part": "CH2", "count": 1, "distances_Å": {"C–H": [1.101, 1.108]}, "Hirshfeld_charge_e": 0.02}, {"part": "CH2", "count": 1, "distances_Å": {"C–C": 1.532, "C–H": [1.101, 1.108]}, "Hirshfeld_charge_e": 0.02}, {"part": "CH", "count": 1, "distances_Å": {"C–C": 1.511, "C–H": 1.095}, "Hirshfeld_charge_e": 0.0}, {"part": "CH", "count": 1, "distances_Å": {"C–C": [1.342, 1.475], "C–H": 1.094}, "Hirshfeld_charge_e": -0.02}], "zero_point_energy_eV": 3.365, "atoms_Å": "C 0.000 0.000 0.000; C -0.681 -1.079 -0.415; C -2.081 -0.933 -0.965; C -2.824 0.237 -0.311; C -1.947 1.463 -0.206; C -0.621 1.337 -0.044; H 1.031 -0.092 0.356; H -0.211 -2.068 -0.416; H -2.652 -1.866 -0.838; H -2.007 -0.762 -2.057; H -3.747 0.462 -0.868; H -3.142 -0.049 0.711; H -2.416 2.453 -0.204; H 0.014 2.219 0.079"}}, {"species": "chd⁺", "spin": "doublet", "⟨S²⟩_in_ωB97M-V": 0.77, "starts_relaxed": {"by the learned potential": 24, "by DFT": 2}, "in_ωB97X-D3(BJ)": {"parts": [{"part": "CH", "count": 1, "distances_Å": {"C–H": 1.094}, "Hirshfeld_charge_e": 0.13, "Hirshfeld_spin": 0.11}, {"part": "CH", "count": 1, "distances_Å": {"C–C": [1.389, 1.479], "C–H": 1.096}, "Hirshfeld_charge_e": 0.21, "Hirshfeld_spin": 0.31}, {"part": "CH2", "count": 1, "distances_Å": {"C–H": [1.103, 1.112]}, "Hirshfeld_charge_e": 0.16, "Hirshfeld_spin": 0.09}, {"part": "CH2", "count": 1, "distances_Å": {"C–C": 1.531, "C–H": [1.103, 1.112]}, "Hirshfeld_charge_e": 0.16, "Hirshfeld_spin": 0.09}, {"part": "CH", "count": 1, "distances_Å": {"C–C": 1.479, "C–H": 1.096}, "Hirshfeld_charge_e": 0.21, "Hirshfeld_spin": 0.31}, {"part": "CH", "count": 1, "distances_Å": {"C–C": [1.389, 1.414], "C–H": 1.094}, "Hirshfeld_charge_e": 0.14, "Hirshfeld_spin": 0.11}], "zero_point_energy_eV": 3.333, "atoms_Å": "C 0.000 0.000 0.000; C -0.719 -1.111 -0.421; C -2.147 -1.046 -0.799; C -2.877 0.227 -0.361; C -2.002 1.382 -0.067; C -0.631 1.260 0.121; H 1.067 -0.095 0.222; H -0.199 -2.069 -0.535; H -2.667 -1.958 -0.462; H -2.157 -1.137 -1.908; H -3.661 0.523 -1.079; H -3.443 0.046 0.579; H -2.471 2.364 0.062; H -0.038 2.140 0.385"}}], "notes_on_the_results": {"doubts": ["In the reference determinant of B2GP-PLYP-D3(BJ), C6H7 (SMILES [CH]1C=CC=CC1) is a mixture of spins (⟨S²⟩ is 0.93, against 0.75 for a pure doublet), which makes B2GP-PLYP-D3(BJ) less sure."]}, "run_times": ["ωB97X-D3(BJ) relaxations of a neutral species, with its vibrations, and its single points in four functionals and with spin–orbit coupling, and its ions at that structure, its Hartree–Fock orbitals and its dipole in small fields, in PySCF, 3 runs (1 to 14 atoms): 6 to 358 s each on 4 vCPUs (AMD EPYC).", "CCSD(T) in a quadruple-zeta basis, in PySCF, 9 runs (13 to 14 atoms): 114 to 900 s each on 8 vCPUs (AMD EPYC, Intel Xeon).", "search over the ions' shapes, conformers and spins, with the learned potential OrbMol-v2, 2 runs (13 to 14 atoms): 49 to 56 s each on 4 vCPUs (AMD EPYC).", "ωB97X-D3(BJ) relaxations of a cation, with its vibrations, and its single points in four functionals and with spin–orbit coupling, in PySCF, 3 runs (1 to 14 atoms): 4 to 268 s each on 4 vCPUs (AMD EPYC).", "ωB97X-D3(BJ) relaxations of an anion, in PySCF (14 atoms): 157 s on 4 vCPUs (AMD EPYC).", "search over shapes, conformers and spins, with the learned potential OrbMol-v2 (13 atoms): 24 s on 4 vCPUs (AMD EPYC).", "ωB97X-D3(BJ) relaxations of an anion, with its vibrations, and its single points in four functionals and with spin–orbit coupling, in PySCF, 2 runs (1 to 13 atoms): 4 to 313 s each on 4 vCPUs (AMD EPYC).", "CCSD(T) in a quadruple-zeta basis, in PySCF, 3 runs (1 atoms): 4 s each on 4 vCPUs (AMD EPYC)."]}